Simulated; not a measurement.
{"formula": "TlHg2Cl4", "space_group": "P1", "property": "electric field gradients and quadrupole couplings", "method": {"name": "r²SCAN+rVV10", "program": "dft", "known_error": "These runs use's own PAW data, which differ from the ground state's."}, "notes": ["The gradients are for atoms at rest. Vzz is the tensor's principal value of largest size. A coupling is the size of eQVzz/h, for the isotope's tabulated quadrupole moment Q (Stone, IAEA, INDC(NDS)-0833, 2021). A site's number counts its element's sites in the structure's order.", "Spin–orbit coupling is left out, which can move the gradients at and beside Tl and Hg. In our tests it moved some heavy elements' by next to nothing, and Bi's in Bi₂Se₃ by over half.", "The remaining notes are on the crystal's structure and ground state.", "Without spin–orbit coupling, the gap in r²SCAN+rVV10 of a halide of Tl or Pb is typically about 10% too narrow."], "caution": "Some of these results are doubtful; see the notes after them.", "values": {"sites": {"Tl1": {"Vzz_1e21_V_per_m2": -5.08, "asymmetry": 0.87}, "Tl2": {"Vzz_1e21_V_per_m2": -6.49, "asymmetry": 0.9}, "Hg1": {"Vzz_1e21_V_per_m2": -45.3, "asymmetry": 0.32, "Vzz_axis": "towards a neighbouring Hg", "isotope": "201Hg", "quadrupole_coupling_size_MHz": 424, "highest_NQR_line_MHz": 216}, "Hg2": {"Vzz_1e21_V_per_m2": -46.8, "asymmetry": 0.32, "Vzz_axis": "along its bonds to Cl and Hg", "isotope": "201Hg", "quadrupole_coupling_size_MHz": 438, "highest_NQR_line_MHz": 223}, "Hg3": {"Vzz_1e21_V_per_m2": 29.0, "asymmetry": 0.91, "Vzz_axis": "at 88° to its shortest bond (to Cl)", "isotope": "201Hg", "quadrupole_coupling_size_MHz": 272, "highest_NQR_line_MHz": 153}, "Hg4": {"Vzz_1e21_V_per_m2": -39.0, "asymmetry": 0.32, "Vzz_axis": "towards a neighbouring Cl", "isotope": "201Hg", "quadrupole_coupling_size_MHz": 365, "highest_NQR_line_MHz": 185}, "Cl1": {"Vzz_1e21_V_per_m2": 16.6, "asymmetry": 0.19, "isotope": "35Cl", "quadrupole_coupling_size_MHz": 32.7, "highest_NQR_line_MHz": 16.5}, "Cl2": {"Vzz_1e21_V_per_m2": 12.6, "asymmetry": 0.26, "isotope": "35Cl", "quadrupole_coupling_size_MHz": 24.9, "highest_NQR_line_MHz": 12.6}, "Cl3": {"Vzz_1e21_V_per_m2": 15.0, "asymmetry": 0.55, "isotope": "35Cl", "quadrupole_coupling_size_MHz": 29.7, "highest_NQR_line_MHz": 15.6}, "Cl4": {"Vzz_1e21_V_per_m2": 7.87, "asymmetry": 0.43, "isotope": "35Cl", "quadrupole_coupling_size_MHz": 15.5, "highest_NQR_line_MHz": 8.01}, "Cl5": {"Vzz_1e21_V_per_m2": 13.5, "asymmetry": 0.34, "isotope": "35Cl", "quadrupole_coupling_size_MHz": 26.6, "highest_NQR_line_MHz": 13.6}, "Cl6": {"Vzz_1e21_V_per_m2": 14.6, "asymmetry": 0.12, "isotope": "35Cl", "quadrupole_coupling_size_MHz": 28.8, "highest_NQR_line_MHz": 14.4}, "Cl7": {"Vzz_1e21_V_per_m2": 16.8, "asymmetry": 0.38, "isotope": "35Cl", "quadrupole_coupling_size_MHz": 33.3, "highest_NQR_line_MHz": 17.0}, "Cl8": {"Vzz_1e21_V_per_m2": 15.6, "asymmetry": 0.07, "isotope": "35Cl", "quadrupole_coupling_size_MHz": 30.7, "highest_NQR_line_MHz": 15.4}}}, "structure": {"cell": {"a": 6.452, "b": 7.895, "c": 8.737, "alpha": 106.82, "beta": 100, "gamma": 100.81}, "sites": [["Tl", "1a", 0, 0, 0], ["Tl", "1a", 0.2751, -0.0364, 0.6504], ["Hg", "1a", 0.0738, 0.3468, 0.6617], ["Hg", "1a", 0.4637, 0.5198, 0.69], ["Hg", "1a", 0.6045, 0.444, 0.2698], ["Hg", "1a", 0.6019, 0.9359, 0.2795], ["Cl", "1a", 0.3579, 0.126, 0.3485], ["Cl", "1a", 0.3767, 0.3086, 0.9732], ["Cl", "1a", 0.3768, 0.6458, 0.3785], ["Cl", "1a", 0.4662, 0.8533, 0.943], ["Cl", "1a", 0.8444, 0.6253, 0.6864], ["Cl", "1a", 0.7785, 0.1068, 0.6725], ["Cl", "1a", 0.8793, 0.7712, 0.2594], ["Cl", "1a", 0.8928, 0.2874, 0.2952]], "relaxed_in": "r²SCAN+rVV10", "starting_structure": "a calculated one from the Alexandria database"}, "ground_state": {"method": "r²SCAN+rVV10", "program": "dft", "energy_above_hull_meV_per_atom": 64, "magnetic_order": "none"}, "notes_on_the_results": {"notes": ["We haven't compared a gradient at Tl1, Tl2, Hg1, Hg2, Hg3 and Hg4 with measurement, so the known error doesn't cover it.", "Where the asymmetry is near 1, Vzz's sign and axis say little.", "The remaining notes are on the crystal's structure and ground state.", "The crystal's relaxation moved far from the starting structure."]}, "run_times": {"this_property": ["r²SCAN+rVV10 single point with electric field gradients (14 atoms, 96 k-points): 59 s on 4 vCPUs (Intel Xeon)."]}}